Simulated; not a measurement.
{"formula": "BaSr2CdBr8", "space_group": "P2/m", "property": "relaxed structure and formation energy", "method": {"name": "r²SCAN+rVV10", "program": "dft"}, "notes": ["The hull is built from a list of measured and predicted phases of these elements, in the same method. Most of those were relaxed by a learned potential and then loosely by DFT, which in a few left the potential's cell as it was.", "A label such as Br1 counts that element's sites, in the structure's order.", "The formation energy is relative to bcc Ba, fcc Sr (ferromagnetic in r²SCAN+rVV10, unlike the real metal; the moments lower that metal by about 8 meV per Sr atom), hcp Cd and solid Br₂.", "Our list of phases has no other structure of this formula, so none was compared.", "The gap of a halide in r²SCAN+rVV10 is typically 25 to 35% too narrow, by our tests."], "values": {"formation_energy_eV_per_atom": -2.026, "energy_above_hull_meV_per_atom": 89, "cohesive_energy_eV_per_atom": 3.63, "band_gap_eV": 3.71, "gap_is_direct": true, "least_direct_gap_eV": 3.71, "density_g_per_cm3": 4.1, "volume_Å3_per_atom": 35.95, "magnetic_order": "none", "dimensions_of_bonding": 3, "is_polar": false, "nearest_neighbours_Å": {"Cd–Br": 2.78, "Sr–Br": 3.04, "Ba–Br": 3.16}, "neighbours": {"Ba": "6 Br (2 at 3.16 and 4 at 3.21 Å) [BaBr₆ octahedron, angles 74 to 106°]", "Sr": "6 Br at 3.04 Å [SrBr₆ octahedron, angles 75 to 98°]", "Cd": "6 Br (4 at 2.78 and 2 at 2.83 Å) [CdBr₆ octahedron]", "Br1": "2 Sr at 3.04 Å and 1 Ba at 3.16 Å", "Br2": "1 Cd at 2.83 Å and 2 Sr at 3.04 Å", "Br3": "1 Cd at 2.78 Å, 1 Sr at 3.04 Å and 1 Ba at 3.21 Å"}, "lowest_mixture_of_other_formulas": [{"formula": "SrBr2", "space_group": "P4/n", "share_of_atoms": 0.375, "formation_energy_eV_per_atom": -2.424, "structure_is_from": "the Materials Project"}, {"formula": "Ba2SrBr6", "space_group": "P-62m", "share_of_atoms": 0.375, "formation_energy_eV_per_atom": -2.517, "structure_is_by_analogy": true}, {"formula": "CdBr2", "space_group": "P6_3mc", "share_of_atoms": 0.25, "formation_energy_eV_per_atom": -1.048, "structure_is_from": "the Materials Project"}], "energy_above_that_mixture_meV_per_atom": 89}, "structure": {"cell": {"a": 6.811, "b": 9.145, "c": 6.926, "beta": 90.08}, "sites": [["Ba", "1a", 0, 0, 0], ["Sr", "2l", 0.5, 0.2627, 0.5], ["Cd", "1b", 0, 0.5, 0], ["Br", "2m", 0.2558, 0, 0.62], ["Br", "2n", 0.2345, 0.5, 0.6623], ["Br", "4o", 0.2433, 0.2811, 0.141]], "relaxed_in": "r²SCAN+rVV10", "before_relaxation": {"source": "a calculated one from the Alexandria database", "space_group": "P2/m", "cell": {"a": 6.98, "b": 9.294, "c": 7.142, "beta": 90.57}, "sites": [["Ba", "1a", 0, 0, 0], ["Sr", "2l", 0.5, 0.2624, 0.5], ["Cd", "1b", 0, 0.5, 0], ["Br", "2m", 0.2739, 0, 0.641], ["Br", "2n", 0.2541, 0.5, 0.6757], ["Br", "4o", 0.228, 0.2809, 0.1563]]}}, "notes_on_the_results": {"notes": ["DFT reaches this structure both by itself and after a learned potential has taken the relaxation's first steps. No distortion of lower symmetry was looked for, except any that an order of spins or orbitals brings, so the crystal may be unstable against one.", "Through its 6 Br, Ba shares edges with 2 Cd, and corners with 8 Sr. Through its 6 Br, Sr shares edges with 2 Sr, and corners with 4 Ba and 4 Cd. Through its 6 Br, Cd shares edges with 2 Ba, and corners with 8 Sr.", "No moments survive from a start with parallel spins.", "The band gap is direct, at Γ. The valence bands are as high at the zone-boundary point k = (0.5, 0, 0), to within 0.01 eV. Here k is in the reciprocal axes of the conventional cell."], "on_the_method": {"known_error": "On compounds with a large volume per atom in our tests, it missed measured formation enthalpies by 0.06 eV per atom and volumes by 1.7% on average. Its competing phases and elements may have used any of our builds. Put on one zero, their energies agreed within 0.13 meV per atom in nine of ten, but about one magnetic run in fifty ended in another state."}}, "run_times": {"relaxation_and_ground_state": ["The learned potential PET-MAD, first guess at the structure, which DFT may not use (12 atoms): 18 s on 4 vCPUs (Intel Xeon).", "r²SCAN+rVV10 single point, 2 runs (12 atoms, 24 k-points, spin-polarised): 27 to 28 s each on 4 vCPUs (Intel Xeon).", "r²SCAN+rVV10 relaxation, 3 runs (12 atoms): from 8 s (16 k-points, 4 steps) to 12 s (24 k-points, 6 steps) on 16 vCPUs (Intel Xeon), summing to 31 s.", "r²SCAN+rVV10 single point with band energies, 2 runs (12 atoms, 24 k-points): 9 s (bands at 29 k-points) and 14 s (bands at 64 k-points) on 16 vCPUs (Intel Xeon).", "Together these used 19 vCPU-minutes."]}}